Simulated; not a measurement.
{"formula": "MoOCl2", "space_group": "C2/m", "property": "formation and cohesive energy", "units": {"formation energy": "eV per atom", "cohesive energy": "eV per atom"}, "notes": ["These energies are for 0 K, without zero-point motion, and without spin–orbit coupling unless their method names it.", "The starting structure is a calculated one from the Open Quantum Materials Database, with 8 atoms in the primitive cell.", "The ground states with a U are in r²SCAN+U+rVV10 (U = 2.7 eV on Mo) and PBE+U (U = 4.38 eV on Mo).", "Each ground state has the lowest of a few collinear magnetic orders, which needn't be the real crystal's.", "A method without structure_from relaxed the crystal itself. Its time sums all of its runs on this crystal, with any search of magnetic orders. A method with structure_from starts from that ground state, whose runs its time leaves out, and so does one with relaxed_again_from, which then relaxes the crystal by its own method. Runs on elements and free atoms, which many crystals share, are mostly left out too. Machines differ, so like runs' times can differ severalfold. K-points are counted before symmetry."], "notes_on_several_methods": [{"methods": ["r²SCAN", "r²SCAN+D3", "r²SCAN+D4", "r²SCAN+rVV10"], "note": "The ground state's runs didn't search the filling of the open d or f shell, so a state of lower energy, perhaps with a gap, may have been missed."}], "caution": "Some of these results are doubtful; see the notes after them.", "calculated": {"the local density approximation": [{"method": "LDA", "program": "dft", "notes": ["Its PAW files were made for PBE, and in tests two programs' LDA formation energies typically differed by 0.01 eV per atom, and by 0.02 in oxides."], "values": {"formation energy": -1.627}, "magnetic_order": "none", "vCPU_hours": 0.67, "longest_run": "LDA relaxation (8 atoms, 640 k-points, 7 steps): 36 s on 16 vCPUs (Intel Xeon)"}], "GGAs": [{"method": "BLYP", "program": "dft", "caution": "Some of these results are doubtful; see the notes after them.", "values": {"formation energy": -1.432}, "magnetic_order": "none", "vCPU_hours": 7.3, "longest_run": "BLYP relaxation (8 atoms, 405 k-points, spin-polarised, 27 steps): 8.7 min on 16 vCPUs (Intel Xeon)"}, {"method": "PBE", "program": "dft", "values": {"formation energy": -1.362}, "magnetic_order": "none", "vCPU_hours": 1.9, "longest_run": "PBE relaxation (8 atoms, 240 k-points, spin-polarised, 31 steps): 2.5 min on 16 vCPUs (AMD EPYC)"}, {"method": "PBEsol", "program": "dft", "values": {"formation energy": -1.419}, "magnetic_order": "none", "vCPU_hours": 1.2, "longest_run": "PBEsol relaxation (8 atoms, 240 k-points, spin-polarised, 20 steps): 92 s on 16 vCPUs (AMD EPYC)"}, {"method": "revPBE", "program": "dft", "caution": "Some of these results are doubtful; see the notes after them.", "values": {"formation energy": -1.247}, "magnetic_order": "none", "vCPU_hours": 2.7, "longest_run": "revPBE relaxation, unconverged (8 atoms, 240 k-points, spin-polarised, 30 steps): 2.4 min on 16 vCPUs (AMD EPYC)"}, {"method": "RPBE", "program": "dft", "caution": "Some of these results are doubtful; see the notes after them.", "values": {"formation energy": -1.248}, "magnetic_order": "none", "vCPU_hours": 1.9, "longest_run": "RPBE relaxation, unconverged (8 atoms, 240 k-points, spin-polarised, 30 steps): 3.2 min on 16 vCPUs (AMD EPYC)"}], "GGAs with dispersion forces": [{"method": "PBE+D3", "program": "dft", "values": {"formation energy": -1.392}, "magnetic_order": "none", "vCPU_hours": 1.9, "longest_run": "PBE+D3 relaxation (8 atoms, 600 k-points, spin-polarised, 6 steps): 1.7 min on 16 vCPUs (AMD EPYC)"}, {"method": "revPBE+D3", "program": "dft", "values": {"formation energy": -1.306}, "magnetic_order": "none", "vCPU_hours": 2.1, "longest_run": "revPBE+D3 relaxation (8 atoms, 640 k-points, spin-polarised, 7 steps): 85 s on 16 vCPUs (AMD EPYC)"}], "meta-GGAs": [{"method": "r²SCAN", "program": "dft", "values": {"formation energy": -1.521, "cohesive energy": 4.29}, "magnetic_order": "antiferromagnetic", "vCPU_hours": 10, "longest_run": "r²SCAN relaxation (8 atoms, 588 k-points, spin-polarised, 7 steps): 5.5 min on 16 vCPUs (Intel Xeon)"}, {"method": "r²SCAN+D3", "program": "dft", "values": {"formation energy": -1.541}, "magnetic_order": "antiferromagnetic", "vCPU_hours": 8.6, "longest_run": "r²SCAN+D3 relaxation (8 atoms, 640 k-points, spin-polarised, 7 steps): 3.8 min on 16 vCPUs (AMD EPYC)"}, {"method": "r²SCAN+D4", "program": "dft", "values": {"formation energy": -1.561}, "magnetic_order": "antiferromagnetic", "vCPU_hours": 9.8, "longest_run": "r²SCAN+D4 relaxation (8 atoms, 640 k-points, spin-polarised, 7 steps): 4.8 min on 16 vCPUs (AMD EPYC)"}, {"method": "r²SCAN+rVV10", "program": "dft", "values": {"formation energy": -1.57, "cohesive energy": 4.44}, "magnetic_order": "antiferromagnetic, undecided", "vCPU_hours": 18, "longest_run": "r²SCAN+rVV10 relaxation, unconverged (8 atoms, 600 k-points, spin-polarised, 24 steps): 10 min on 16 vCPUs (AMD EPYC)"}], "functionals with a Hubbard U": [{"method": "PBE+U", "program": "dft", "is_fitted_to_such_measurements": true, "notes": ["The reference energies of O₂, F₂, Cl₂ and each metal with a U, and most values of U, were fitted to measured formation enthalpies, which may have included this crystal's."], "values": {"formation energy": -1.464}, "magnetic_order": "antiferromagnetic", "vCPU_hours": 7.3, "longest_run": "PBE+U relaxation (8 atoms, 560 k-points, spin-polarised, 14 steps): 9.5 min on 16 vCPUs (Intel Xeon)", "notes_on_the_results": {"notes": ["Its relaxed structure has space group Immm."]}}, {"method": "r²SCAN+U+rVV10", "program": "dft", "is_fitted_to_such_measurements": true, "notes": ["The reference energies of O₂, F₂, Cl₂ and each metal with a U, and most values of U, were fitted to measured formation enthalpies, which may have included this crystal's."], "values": {"formation energy": -1.442}, "magnetic_order": "antiferromagnetic", "vCPU_hours": 9.7, "longest_run": "r²SCAN+U+rVV10 relaxation (32 atoms, 60 k-points, spin-polarised, 9 steps): 5.1 min on 16 vCPUs (Intel Xeon)", "notes_on_the_results": {"notes": ["Its relaxed structure has space group Immm."]}}], "hybrid functionals": [{"method": "B3LYP", "program": "dft", "caution": "Some of these results are doubtful; see the notes after them.", "values": {"formation energy": -1.436}, "magnetic_order": "antiferromagnetic, undecided", "vCPU_hours": 132, "longest_run": "B3LYP relaxation (8 atoms, 80 k-points, spin-polarised, 40 steps): 3.7 h on 16 vCPUs (AMD EPYC)"}, {"method": "HSE06", "program": "dft", "values": {"formation energy": -1.347}, "magnetic_order": "antiferromagnetic, undecided", "vCPU_hours": 74, "longest_run": "HSE06 relaxation (8 atoms, 80 k-points, spin-polarised, 18 steps): 80 min on 16 vCPUs (AMD EPYC)"}, {"method": "HSE06+D3", "program": "dft", "values": {"formation energy": -1.341}, "magnetic_order": "antiferromagnetic, undecided", "vCPU_hours": 53, "longest_run": "HSE06+D3 relaxation (16 atoms, 40 k-points, spin-polarised, 6 steps): 36 min on 16 vCPUs (Intel Xeon)"}, {"method": "HSEsol", "program": "dft", "values": {"formation energy": -1.394}, "magnetic_order": "antiferromagnetic, undecided", "vCPU_hours": 33, "longest_run": "HSEsol relaxation (8 atoms, 80 k-points, spin-polarised, 9 steps): 22 min on 16 vCPUs (AMD EPYC)"}, {"method": "PBE0", "program": "dft", "values": {"formation energy": -1.347}, "magnetic_order": "antiferromagnetic", "vCPU_hours": 53, "longest_run": "PBE0 relaxation (8 atoms, 80 k-points, spin-polarised, 14 steps): 46 min on 16 vCPUs (Intel Xeon)"}, {"method": "r²SCAN0", "program": "dft", "values": {"formation energy": -1.497}, "magnetic_order": "antiferromagnetic", "vCPU_hours": 47, "longest_run": "r²SCAN0 relaxation (8 atoms, 80 k-points, spin-polarised, 8 steps): 59 min on 16 vCPUs (AMD EPYC)", "notes_on_the_results": {"notes": ["Its relaxed structure has space group Immm."]}}, {"method": "r²SCANh", "program": "dft", "values": {"formation energy": -1.501}, "magnetic_order": "antiferromagnetic, undecided", "vCPU_hours": 36, "longest_run": "r²SCANh relaxation (8 atoms, 80 k-points, spin-polarised, 6 steps): 24 min on 16 vCPUs (AMD EPYC)"}]}, "notes_on_the_results": {"notes_on_several_methods": [{"methods": ["BLYP", "revPBE", "RPBE", "B3LYP"], "note": "Its relaxation moved far from the starting structure, so its bonding may differ from the real crystal's."}, {"methods": ["BLYP", "revPBE", "RPBE", "B3LYP"], "note": "Its layers, chains or molecules are all but unbound in this functional, so its volume probably depends on where the relaxation stopped."}]}}